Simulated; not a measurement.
{"material": "amorphous Si₄₅H₂₈N₂₇ at 1.981 g/cm³", "nominal_atomic_percent": {"H": 28.0, "N": 27.0, "Si": 45.0}, "how_its_cells_were_made": "Learned potentials (NEPs) cooled 6 melts of about 124 atoms (starting temperature 3100 to 3500 K) at 6.7 to 31 K/ps, at the stated density. Of several coolings of each, the amorphous one of lowest energy was annealed by the learned potential PET-MAD. The amorphous ones were 6 from NEP89. VASP, in r²SCAN+rVV10 without spin, then relaxed each glass's atoms at 0 K. Springs hindered gas molecules from forming while it was hot. The density is an input. So fast a quench leaves far more dangling bonds than a real film has, and the composition may really crystallise or unmix.", "cell": "Number 5 of 5. One cell's values scatter about the glass's.", "atoms_in_the_cell": {"H": 35, "N": 33, "Si": 56}, "structure": {"method": "A learned potential's quench, last relaxed in r²SCAN+rVV10 by our DFT code.", "cubic_cell_side_angstrom": 12.017, "positions_angstrom": {"H": [[10.67, 4.29, 2.73], [12.01, 3.2, 6.91], [0.88, 8.14, 11.78], [0.09, 10.74, 10.86], [8.01, 0.95, 10.69], [0.18, 2.63, 2.08], [7.35, 3.08, 6.59], [3.62, 2.44, 6.07], [6.71, 10.47, 0.61], [10.5, 11.66, 0.43], [11.15, 6.8, 1.95], [1.32, 3.95, 8.02], [9.96, 1.91, 2.3], [9.03, 7.97, 3.17], [4.66, 7.32, 6.79], [1.39, 10.0, 7.75], [9.72, 7.07, 11.65], [8.31, 5.28, 0.41], [8.04, 6.35, 9.45], [7.52, 7.98, 11.12], [9.14, 10.55, 7.96], [11.45, 1.94, 9.03], [3.09, 5.5, 7.2], [9.39, 4.09, 4.91], [7.59, 0.46, 2.02], [8.35, 3.25, 3.21], [10.49, 9.43, 10.11], [8.82, 0.02, 4.23], [1.92, 7.24, 7.55], [3.45, 9.51, 6.8], [3.37, 11.14, 5.0], [1.74, 7.06, 9.96], [7.87, 6.19, 2.78], [10.36, 6.09, 8.77], [0.46, 6.92, 8.27]], "N": [[4.03, 5.85, 4.8], [2.55, 5.27, 2.49], [0.99, 6.86, 7.41], [1.38, 1.11, 5.74], [0.96, 9.71, 4.22], [8.59, 9.59, 5.27], [11.36, 2.48, 4.58], [11.23, 7.8, 1.83], [10.38, 10.14, 3.14], [8.84, 9.13, 0.98], [9.05, 6.8, 5.06], [9.5, 9.2, 10.15], [6.41, 7.69, 4.45], [0.91, 0.68, 0.41], [7.04, 4.89, 4.79], [3.19, 6.91, 0.01], [1.68, 3.38, 8.78], [6.98, 10.2, 3.12], [8.94, 7.98, 7.59], [5.56, 4.87, 7.15], [11.06, 11.39, 5.38], [11.33, 5.39, 5.73], [0.44, 10.15, 1.39], [8.59, 5.18, 7.13], [1.99, 8.0, 2.19], [1.03, 10.64, 7.04], [3.62, 8.6, 4.36], [1.41, 6.86, 4.65], [11.22, 8.43, 5.88], [4.66, 7.04, 2.36], [1.72, 3.97, 4.99], [0.24, 0.27, 3.16], [5.68, 10.05, 5.64]], "Si": [[11.92, 11.29, 0.21], [4.02, 0.1, 8.14], [5.67, 1.85, 8.54], [1.13, 1.19, 2.01], [11.96, 0.81, 4.81], [0.68, 8.45, 1.19], [0.08, 9.99, 5.75], [10.87, 2.84, 2.97], [0.03, 10.56, 3.01], [6.36, 1.43, 4.7], [6.53, 11.91, 2.91], [6.31, 9.47, 8.98], [2.49, 2.34, 5.1], [9.61, 5.3, 5.7], [0.21, 6.91, 5.89], [3.93, 10.46, 0.08], [8.64, 9.33, 8.66], [1.96, 8.35, 3.87], [6.93, 9.38, 4.66], [9.88, 8.74, 2.28], [2.89, 11.19, 10.11], [6.88, 0.88, 6.81], [5.71, 5.58, 10.38], [5.2, 4.11, 8.71], [8.97, 6.38, 8.3], [6.83, 5.51, 0.37], [3.45, 3.91, 1.78], [4.33, 5.9, 6.51], [3.97, 9.86, 5.45], [5.85, 10.85, 7.18], [4.93, 7.57, 9.51], [9.6, 10.82, 4.51], [7.21, 9.44, 1.56], [1.68, 0.27, 7.3], [7.1, 4.52, 6.49], [5.36, 2.02, 0.32], [6.95, 3.5, 3.7], [3.16, 1.84, 2.87], [5.79, 3.89, 1.7], [4.74, 7.29, 4.04], [1.96, 1.16, 11.05], [5.95, 7.49, 1.26], [0.92, 1.82, 9.04], [3.33, 2.98, 11.61], [5.43, 11.06, 10.46], [2.4, 5.44, 4.26], [8.93, 8.31, 11.49], [7.59, 6.43, 4.21], [4.56, 0.24, 1.66], [9.46, 8.23, 5.95], [4.44, 8.17, 11.7], [3.03, 4.15, 9.6], [3.02, 6.37, 10.35], [3.08, 6.75, 1.69], [6.53, 1.08, 10.56], [0.08, 3.81, 5.58]]}}, "density": {"method": "It's an input.", "g_per_cm3": 1.98}, "pressure": {"method": "The static pressure at that density, in r²SCAN+rVV10 by our DFT code.", "known_error": "It was within 1.5 GPa of VASP's in 19 films. It depends on the quench, and isn't a prediction of a deposited film's stress.", "gpa": -0.8}, "thermal_conductivity": {"method": "Calculated by the harmonic theory of Allen and Feldman, in r²SCAN+rVV10 without spin, by our plane-wave PAW DFT code. That relaxed the cell's atoms again at its volume, to 0.003 eV/Å, and found its force constants by perturbation theory, at 500 eV and the k-point (¼, ¼, ¼). They were interpolated to 4×4×4 wavevectors. The long-ranged forces of the Born charges are left out in this cell, and the levels there are smeared by 0.05 eV. A mode's diffusivity sums its couplings to the others by the heat flux, and we gave that sum's delta function a Gaussian's standard deviation of 1.4 meV, which is four spacings of the lower half of the modes. The modes have Bose–Einstein statistics, and the structure is frozen at every temperature. Anharmonicity, the long free paths of sound waves, any electrons' heat and a film's interfaces are left out.", "known_error": "It failed its check, and can read far too low. For 17 films of silicon nitride, silicon and carbon at room temperature, it gave a median 0.7 of the measured value, and 0.4 to 1.0 for eight in ten. It told them apart no better than one constant does. Hydrogenated silicon came out at a third of the measured value, and a bulk diamond-like carbon at under a tenth. Three carbon films read 0.8 to 1.5 at room temperature, and 0.4 to 0.9 at 100 K.", "at_300_k_w_per_m_k": 0.558, "along_x_y_and_z_at_300_k_w_per_m_k": [0.501, 0.652, 0.522], "by_temperature_w_per_m_k": {"100 K": 0.284, "150 K": 0.394, "200 K": 0.468, "250 K": 0.52, "300 K": 0.558, "400 K": 0.607, "500 K": 0.636, "600 K": 0.654}, "notes_on_the_results": {"cautions": ["Its response to a field was very uneven, or off by over 10% by the program's estimate, so it was run again without the field."]}}, "notes_on_the_results": {"remarks": ["One melt gave no relaxation. The relaxation stalled."]}, "run_times": ["r²SCAN+rVV10 relaxation, perturbation theory with a field and Allen–Feldman sums in our DFT code (124 atoms): 3,149 s on 16 vCPUs (AMD EPYC).", "r²SCAN+rVV10 relaxation, perturbation theory and Allen–Feldman sums in our DFT code (124 atoms): 2,618 s on 16 vCPUs (AMD EPYC)."]}